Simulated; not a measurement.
{"formula": "CdGaAsS", "space_group": "R3m", "property": "Seebeck coefficient against doping and temperature", "of": {"carriers": "holes"}, "method": {"name": "Boltzmann equation at a constant relaxation time, on r²SCAN's bands with spin–orbit coupling", "program": "The DFT code and BoltzTraP2 26.3.1", "known_error": "In our tests on 18 doped crystals with gaps under 1 eV in r²SCAN, it missed 76 measured coefficients by 24 μV/K in the median, and nine in ten by under 100."}, "notes": ["BoltzTraP2 interpolated the bands from 142 k-points that symmetry leaves distinct, and misses further points near the edges by about 1 meV.", "Each mass is that of one parabolic band with as many holes and the same conductivity or Seebeck coefficient.", "The values without an axis are for grains of all orientations side by side.", "While one sign of carrier conducts, the coefficient depends on how the relaxation time changes with energy, and not on its length. The second set of values has scattering in proportion to the density of states, which in doped crystals missed measurements by more, nearly always falling short, and sometimes had the wrong sign.", "Doping only moves the Fermi level in the static crystal's bands, which is crude at 10²¹ per cm³. Phonon drag and polarons are left out, and whether the crystal can be so doped or so heated isn't calculated."], "caution": "Some of these results are doubtful; see the notes after them.", "structure": {"cell": {"a": 4.05, "c": 20.212}, "sites": [["Cd", "3a", 0, 0, 0], ["Ga", "3a", 0, 0, 0.4996], ["As", "3a", 0, 0, 0.8709], ["S", "3a", 0, 0, 0.3844]], "relaxed_in": "r²SCAN", "starting_structure": "a calculated one, made by putting other elements into a structure from the Materials Project or the Crystallography Open Database and relaxing it with the learned potential PET-OMat"}, "values": {"net_doping_per_cm3": [1e+18, 1e+19, 1e+20, 1e+21], "seebeck_coefficient_microvolt_per_K": {"300 K": [363, 191, 100, 32], "600 K": [523, 333, 180, 66], "900 K": [596, 417, 238, 97]}, "seebeck_coefficient_with_scattering_by_density_of_states_microvolt_per_K": {"300 K": [267, 93, 26, 14], "600 K": [396, 206, 73, 30], "900 K": [267, 286, 126, 46]}, "seebeck_coefficient_by_axis_microvolt_per_K": {"a": {"300 K": [360, 188, 100, 33], "600 K": [522, 332, 180, 65], "900 K": [598, 416, 238, 94]}, "c": {"300 K": [410, 232, 104, 28], "600 K": [544, 350, 176, 78], "900 K": [572, 426, 242, 141]}}, "conductivity_over_relaxation_time_1e18_per_ohm_m_s": {"300 K": [0.087, 0.75, 4.9, 38], "600 K": [0.058, 0.56, 4.7, 37], "900 K": [0.048, 0.47, 4.4, 36]}, "conductivity_over_relaxation_time_by_axis_1e18_per_ohm_m_s": {"a": {"300 K": [0.12, 1.1, 6.8, 53], "600 K": [0.08, 0.77, 6.5, 52], "900 K": [0.067, 0.66, 6.1, 50]}, "c": {"300 K": [0.014, 0.14, 1.3, 7.3], "600 K": [0.012, 0.12, 1.1, 7.6], "900 K": [0.011, 0.11, 1.0, 8.4]}}, "undoped_seebeck_coefficient_microvolt_per_K": {"600 K": -535, "900 K": -366}, "undoped_seebeck_coefficient_with_scattering_by_density_of_states_microvolt_per_K": {"600 K": -765, "900 K": -510}, "undoped_seebeck_coefficient_by_axis_microvolt_per_K": {"a": {"600 K": -477, "900 K": -326}, "c": {"600 K": -748, "900 K": -514}}, "undoped_conductivity_over_relaxation_time_1e18_per_ohm_m_s": {"600 K": 0.00037, "900 K": 0.014}, "undoped_conductivity_over_relaxation_time_by_axis_1e18_per_ohm_m_s": {"a": {"600 K": 0.00044, "900 K": 0.016}, "c": {"600 K": 0.00024, "900 K": 0.0091}}, "undoped_carriers_of_each_sign_per_cm3": {"600 K": 1000000000000000.0, "900 K": 4.4e+16}, "fermi_level_below_the_valence_band_top_eV": {"300 K": [-0.04, 0.03, 0.13, 0.38], "600 K": [-0.17, -0.05, 0.1, 0.37], "900 K": [-0.33, -0.15, 0.05, 0.35]}, "conductivity_mass_in_electron_masses": {"300 K": [0.32, 0.38, 0.57, 0.74], "600 K": [0.49, 0.51, 0.6, 0.76], "900 K": [0.59, 0.6, 0.64, 0.78]}, "seebeck_mass_in_electron_masses": {"300 K": [0.36, 0.41, 0.78, 1.1], "600 K": [0.63, 0.66, 0.87, 1.1], "900 K": [0.84, 0.85, 0.95, 1.2]}, "highest_power_factor_over_relaxation_time_1e10_W_per_m_K2_s": {"300 K": 6.6, "600 K": 19, "900 K": 35}, "doping_at_that_power_factor_per_cm3": {"300 K": 3e+20, "600 K": 4e+20, "900 K": 6e+20}, "seebeck_coefficient_at_that_power_factor_microvolt_per_K": {"300 K": 71, "600 K": 114, "900 K": 128}, "with_a_coefficient_of_at_least_100_microvolt_per_K": {"highest_power_factor_over_relaxation_time_1e10_W_per_m_K2_s": {"300 K": 4.9}, "doping_at_that_power_factor_per_cm3": {"300 K": 1e+20}, "seebeck_coefficient_at_that_power_factor_microvolt_per_K": {"300 K": 100}}, "gap_of_these_bands_eV": 0.91}, "ground_state": {"method": "r²SCAN", "program": "dft", "energy_above_hull_meV_per_atom": 12, "magnetic_order": "none"}, "notes_on_the_results": {"notes": ["The undoped crystal's own electrons and holes change the coefficient by 10 μV/K or more up to 10¹⁸ per cm³ at 900 K, and the second set's often at heavier doping and lower temperature too. Those values hang on the gap, and on giving electrons and holes the same relaxation time. r²SCAN usually makes a gap too narrow. HSE06 gives these bands a gap of 1.30 eV.", "The bands have a gap of 0.91 eV, against a gap of 1.00 eV without spin–orbit coupling.", "Within 0.3 eV of their top, the valence bands have maxima at Γ (one valley) and at Γ (one valley, 0.16 eV lower).", "The undoped values hang on the gap, and the coefficient above all on the assumption that electrons and holes have the same relaxation time. At 600 and 900 K they hold only for a perfect crystal, since a real one's defects can outnumber so few carriers. At 300 K the gap is too wide for the sums to give them.", "The highest power factor is sought among the dopings of 10¹⁷ to 10²¹ per cm³ that give the coefficient the carriers' own sign, and leave the Fermi level within 0.5 eV of the gap. At 300 K its coefficient is under 100 μV/K in size, so the carriers' own conduction of heat would leave a poor thermoelectric.", "The remaining notes are on the crystal's structure and ground state.", "At its size, the gap in r²SCAN is typically 20 to 40% too narrow, by our tests, and can be under half the real one."]}, "run_times": {"this_property": ["r²SCAN+SOC single point with band energies, 4 runs (4 atoms, 196 k-points): from 18 s (bands at 16 k-points) to 26 s (bands at 58 k-points) on 4 vCPUs (AMD EPYC), summing to 90 s.", "BoltzTraP2, band interpolation and Boltzmann transport (4 atoms, 10 bands, 142 irreducible k-points): 18 s on 4 vCPUs (AMD EPYC).", "BoltzTraP2, band interpolation and search for valleys (4 atoms, 10 bands, 142 irreducible k-points): 16 s on 4 vCPUs (AMD EPYC).", "Together these used 8.3 vCPU-minutes."]}}